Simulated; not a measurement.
{"formula": "PbAl2Si2O8", "space_group": "C2/c", "property": "elastic stiffness", "method": {"name": "r²SCAN, from the stresses under strains of about 1% with the atoms relaxed, at 0 K", "program": "dft", "known_error": "In our tests of r²SCAN on semiconductors and insulators without moments, the bulk modulus was typically 6% from the measured one (167 crystals), and the shear modulus 4%, mostly too high (57)."}, "notes": ["The constants are the independent ones, in Voigt's notation, with x along a and y in the plane of a and b.", "The first three moduli are a polycrystal's, as Hill's means of Reuss's and Voigt's bounds, and they give the sound speeds and the Debye temperature. The hydrostatic bulk modulus is a single crystal's, in the limit of zero pressure. The minimum conductivity is Cahill's estimate of what vibrations alone would carry in the same solid fully disordered, at high temperature, and isn't the crystal's.", "An elastically stable crystal can still have unstable vibrations.", "The values leave out spin–orbit coupling.", "The remaining notes are on the crystal's structure and ground state.", "The gap in r²SCAN is typically 20 to 30% too narrow, by our tests.", "With spin–orbit coupling a gap in r²SCAN is usually too narrow, so it needn't be nearer the real one than the gap without."], "caution": "Some of these results are doubtful; see the notes after them.", "values": {"bulk_modulus_GPa": 75.0, "shear_modulus_GPa": 28.4, "young_modulus_GPa": 75.6, "poisson_ratio": 0.33, "elastically_stable": true, "elastic_constants_GPa": {"C11": 115, "C12": 25.9, "C13": 70.1, "C22": 172, "C23": 48.8, "C33": 119, "C44": 25.3, "C55": 35.0, "C66": 16.3, "C15": 26.1, "C25": -9.3, "C35": 5.2, "C46": 2.2}, "density_g_per_cm3": 4.12, "hydrostatic_bulk_modulus_GPa": 72.7, "bulk_modulus_bounds_GPa": [72.7, 77.3], "shear_modulus_bounds_GPa": [24.1, 32.7], "universal_anisotropy_index": 1.9, "bulk_over_shear_modulus": 2.64, "young_moduli_along_x_y_z_GPa": [58.2, 148, 67.4], "linear_compressibilities_along_x_y_z_per_TPa": [7.24, 3.65, 2.85], "longitudinal_sound_speed_km_per_s": 5.23, "transverse_sound_speed_km_per_s": 2.62, "mean_sound_speed_km_per_s": 2.94, "debye_temperature_K": 365, "minimum_lattice_thermal_conductivity_W_per_m_K": 1.0}, "measured": ["Measured: bulk modulus 76.4 GPa (monoclinic feldspar, single crystal, 300 K, single-crystal XRD in diamond-anvil cell).", "Measured on PbAl2Si2O8 (triclinic lead feldspar): density 4.093 g/cm³."], "structure": {"cell": {"a": 13.255, "b": 13.115, "c": 8.39, "beta": 100.33}, "sites": [["Pb", "8f", 0.1738, 0.2421, 0.1927], ["Al", "8f", 0.077, 0.3696, 0.5223], ["Al", "8f", 0.1328, 0.0709, 0.8863], ["Si", "8f", 0.0737, 0.1365, 0.5096], ["Si", "8f", 0.1403, 0.4244, 0.9001], ["O", "8f", 0.051, 0.1308, 1.0037], ["O", "8f", 0.0567, 0.3709, 0.9946], ["O", "8f", 0.1009, 0.2491, 0.4446], ["O", "8f", 0.1154, 0.0596, 0.3861], ["O", "8f", 0.1263, 0.4541, 0.3972], ["O", "8f", 0.1278, 0.121, 0.6951], ["O", "8f", 0.1393, 0.3775, 0.7222], ["O", "8f", 0.2498, 0.3842, 0.0048]], "relaxed_in": "r²SCAN", "starting_structure": "a calculated one from the Materials Project"}, "ground_state": {"method": "r²SCAN", "program": "dft", "energy_above_hull_meV_per_atom": 0, "magnetic_order": "none"}, "notes_on_the_results": {"notes": ["The crystal is so anisotropic that its polycrystal's shear modulus, and what follows from that, is only a rough guide.", "The remaining notes are on the crystal's structure and ground state.", "The ground state's band edges weren't searched for again with spin–orbit coupling, so its gap with that may be too wide."]}, "run_times": {"this_property": ["r²SCAN relaxation in a fixed cell for the elastic constants, 9 runs (52 atoms, 30 k-points): from 16 s (2 steps) to 51 s (6 steps) on 16 vCPUs (AMD EPYC), summing to 6.3 min."]}}